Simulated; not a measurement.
{"formula": "Sc3CoGe3", "space_group": "C2/m", "property": "orbital make-up of the electronic states", "method": {"name": "r²SCAN, with Löwdin's projections of the states", "program": "our DFT code", "known_error": "In our tests on 61 crystals, our DFT code and VASP agreed within 0.05 eV on a centre and 1 point on a share nine times in ten, but another choice of orbitals often changes a share by 10 to 60% of itself, and typically moves a centre by 0.1 eV, or by 0.3 for an early metal's d and 0.7 for a metal's p."}, "notes": ["Our DFT code projects the states on free atoms' orbitals, made orthogonal by Löwdin's method, and our own script averages over energy, so counts and shares are approximate.", "A shell's centre is the mean energy of the middle 80% of its filled states, over all its element's atoms, and its marks are the means around their 10% and 90% points. Its count includes its share of the bonds, so a formally empty shell has one too.", "Energies are from the Fermi level, and states are counted down to −12 eV, or −17 for Sc 3d, Ge 4s and Ge 4p. A shell may have gaps between its marks, so its centre is a mean and needn't be a level. Weight in a distant band can pull a mark far out, and the centre too.", "Densities of states are of both spins, and are converged to about 5%, except beside narrow peaks and in dips. Those at the Fermi level are averaged over about 0.1 eV, so beside a steep edge they take in its tail.", "The rest of the states lies in shells that aren't named, such as most elements' outer s, or in no orbital, as between the atoms. Most metals' empty p shells aren't projected on, so their neighbours' counts and shares take in part of that weight.", "The d shell of Sc is wide enough to take in part of the neighbours' states, so its weight in the filled states and at the Fermi level can be too high.", "The remaining notes are on the crystal's structure and ground state.", "r²SCAN puts the magnetic metals Cr, Fe and Co too low in energy beside many of their compounds, so one that has been made can seem unstable, most of all where that element is among its competing phases.", "r²SCAN can give a metal moments that are too large, or that the real one lacks, and can choose the wrong order."], "caution": "The crystal's structure or ground state is in some doubt; see the notes after the results.", "structure": {"cell": {"a": 10.014, "b": 4.027, "c": 13.005, "beta": 110.21}, "sites": [["Sc", "4i", 0.0295, 0, 0.3823], ["Sc", "4i", 0.0956, 0, 0.9194], ["Sc", "4i", 0.2416, 0, 0.227], ["Co", "4i", 0.256, 0, 0.5886], ["Ge", "4i", 0.3634, 0, 0.4499], ["Ge", "4i", 0.3702, 0, 0.9242], ["Ge", "4i", 0.4609, 0, 0.7592]], "relaxed_in": "r²SCAN", "starting_structure": "a calculated one from the Alexandria database"}, "values": {"filled_shells": {"Sc 3d": {"electrons_per_atom": 1.9, "centre_eV": -1.85, "lower_mark_eV": -6.2, "upper_mark_eV": -0.3}, "Co 3d": {"electrons_per_atom": 8.0, "centre_eV": -1.87, "lower_mark_eV": -3.5, "upper_mark_eV": -0.6}, "Ge 4s": {"electrons_per_atom": 1.4, "centre_eV": -9.02, "lower_mark_eV": -10.9, "upper_mark_eV": -5.3}, "Ge 4p": {"electrons_per_atom": 3.2, "centre_eV": -3.06, "lower_mark_eV": -6.0, "upper_mark_eV": -1.1}}, "states_at_the_fermi_level_per_eV_per_atom": 0.43, "mean_states_per_eV_per_atom_in_ranges_from_the_fermi_level": {"−1.5 to 0 eV": 0.72, "−0.3 to 0 eV": 0.59, "0 to 0.3 eV": 0.36, "0 to 1.5 eV": 0.53}, "shares_at_the_fermi_level_percent": {"Sc 3d": 55, "Co 3d": 21, "Ge 4p": 17, "Ge 4s": 1, "the rest": 5}, "states_at_the_fermi_level_per_eV_per_atom_of_its_element": {"Sc 3d": 0.56, "Co 3d": 0.65, "Ge 4s": 0.01, "Ge 4p": 0.18}}, "ground_state": {"method": "r²SCAN", "program": "our DFT code", "energy_above_hull_meV_per_atom": 4, "magnetic_order": "antiferromagnetic", "kind_of_order_is_decided_in_this_method": false}, "notes_on_the_results": {"notes": ["Within 1.5 eV of the Fermi level the density of states, per eV and atom and averaged over about 0.1 eV, is highest (0.91) at −1.15 eV. Within 1.5 eV of the Fermi level it is lowest (0.33) at +0.15 eV.", "The remaining notes are on the crystal's structure and ground state.", "The magnetic order is undecided, since the lowest states are too close to rank with confidence."]}, "run_times": {"this_property": ["Our DFT code, r²SCAN single point with density of states (28 atoms, 300 k-points, 972-point k-mesh for the density of states, spin-polarised): 6.8 min on 16 vCPUs (AMD EPYC)."]}}